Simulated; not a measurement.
{"formula": "Na2HgF4", "space_group": "I4_1/amd", "property": "spin–orbit splittings at the band edges", "method": {"name": "r²SCAN with spin–orbit coupling", "program": "dft", "known_error": "In our tests on 11 semiconductors with no atom heavier than tellurium, r²SCAN's split-off energies were typically 5% under the measured ones (in Carrier and Wei, arXiv:cond-mat/0403409), while its gaps are usually too narrow, and its spin splittings have had only one test against measurement (Sakano et al., arXiv:1205.3005)."}, "notes": ["The bands, and so the gap, were made self-consistent with spin–orbit coupling, with no atom moved.", "The crystal has an inversion, which with time reversal keeps every level twofold, so no band's spins are split.", "Coordinates of k are in the reciprocal axes of the conventional cell.", "The remaining notes are on the crystal's structure and ground state.", "The gap of a halide in r²SCAN is typically 25 to 35% too narrow, by our tests."], "structure": {"origin_choice": 2, "cell": {"a": 7.134, "c": 7.378}, "sites": [["Na", "8c", 0, 0, 0], ["Hg", "4b", 0, 0.25, 0.375], ["F", "16h", 0, 0.0562, 0.6988]], "relaxed_in": "r²SCAN", "starting_structure": "a calculated one from the Alexandria database"}, "values": {"r²SCAN_gap_without_the_coupling_eV": 2.78, "r²SCAN_gap_with_the_coupling_eV": 2.68, "valence_top_at": "zone-boundary point k = (0.5, 0.5, 0.5)", "conduction_bottom_at": "Γ", "valence_spin_splitting_meV": 0, "valence_spin_splitting_coefficient_α_eV_Å": 0, "conduction_spin_splitting_meV": 0, "conduction_spin_splitting_coefficient_α_eV_Å": 0}, "ground_state": {"method": "r²SCAN", "program": "dft", "energy_above_hull_meV_per_atom": 7, "magnetic_order": "none"}, "notes_on_the_results": {"notes": ["Without the coupling, neither edge is a threefold level that lies clear of the other bands, so no split-off energy is given."]}, "run_times": {"this_property": ["r²SCAN+SOC single point with band energies (14 atoms, 75 k-points, with a search for the band edges over many further k-points): 5 s on 16 vCPUs (AMD EPYC)."]}}